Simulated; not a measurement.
{"material": "amorphous C₄₃Si₃₆H₂₁ at 2.476 g/cm³", "family": "covalent amorphous films", "design": {"base": "C", "second": "Si", "second_percent": 36, "third": "H", "third_percent": 21, "fourth": null, "fourth_percent": 0, "packing": 101}, "nominal_atomic_percent": {"C": 43.0, "H": 21.0, "Si": 36.0}, "method": "One cell of this glass, which learned potentials quenched from the melt and DFT then relaxed. One cell's values scatter about the glass's. Springs hindered gas molecules from forming while it was hot, and where there is Si they also hinder any O from bonding to C or H. The density is an input. So fast a quench leaves far more dangling bonds than a real film has, and the composition may really crystallise or unmix. VASP then calculated the cells in r²SCAN+rVV10 at one k-point, without spin. A cell counts as relaxed if no force is over 0.15 eV/Å. A learned potential proposes how the ions follow a strain or a field, and directions in which it slides are pinned. That can leave one cell's modulus a fifth too high. The moduli are Voigt's averages, an upper bound. Neighbours are counted within 0.4 Å of the sum of their covalent radii but not across four-membered rings, and their means are over the atoms other than hydrogen. The mean bond length averages each kind of bond's median, and leaves out bonds to hydrogen. The formation energy is from the elements' crystals and molecules, whose runs had their own cutoff and k-meshes, with no correction. The electrons' responses are plain r²SCAN's. The spectrum is of independent electrons on a finer mesh, with the empty bands raised by HSE06's shift. The index is at 633 nm, from ε∞ in a finite field, with that spectrum's dispersion. A defect's absorption can pull a cell's index below √ε∞.", "check_against_measurements": {"summary": "Against measurements on deposited films, at their measured densities, this method's mean error, and its root-mean-square error in a change, were: Young's modulus 15% high and 31% (9 cases, and 4 with no value); index 31% high and 76% (10 cases, and 7 with no value); dielectric constant κ 4% low and 23% (13 cases, and 1 with no value). Over amorphous materials of all sorts, they were 1% high and 2% for 50 bond lengths, and 1% high and 13% for 53 coordination numbers. The index did no better than predicting no change. No formation energy or thermal conductivity was compared.", "properties": {"Young's modulus": {"bar": "missed, with an error in a change of 31%, against a bar of 22% and 143% for predicting no change", "least_change_taken_as_resolved": "37%"}, "dielectric constant κ": {"bar": "missed, with an error in a change of 23%, against a bar of 15% and 40% for predicting no change", "least_change_taken_as_resolved": "27%"}, "mean bond length": {"bar": "missed, with an error in a change of 2.7% among films, against a bar of 2% and 22% for predicting no change", "least_change_taken_as_resolved": "4%"}, "mean coordination number": {"bar": "missed, with an error in a change of 13% (15% among films), against a bar of 10% and 69% for predicting no change", "least_change_taken_as_resolved": "17%"}}, "failed": {"refractive index": "an error in a change of 76%, against a bar of 3.5% and 18% for predicting no change"}}, "atoms_in_the_cell": {"C": 49, "H": 24, "Si": 41}, "density_g_per_cm3": 2.476, "youngs_modulus_gpa": 230.35, "mean_coordination": 3.978, "mean_bond_length_angstrom": 1.904, "formation_energy_ev_per_atom": 0.078, "pressure_gpa": -6.282, "bulk_modulus_gpa": 112.843, "shear_modulus_gpa": 99.308, "failures": [], "structure_from_the_learned_potential": {"cubic_cell_side_angstrom": 10.577, "positions_angstrom": {"C": [[1.905, 1.022, 1.007], [3.44, 9.076, 6.081], [7.176, 3.374, 1.373], [0.756, 3.819, 0.727], [0.53, 3.352, 4.017], [4.406, 3.038, 0.741], [4.684, 8.555, 0.041], [6.744, 0.275, 7.443], [5.425, 3.401, 3.676], [9.595, 5.865, 5.244], [4.765, 6.144, 2.046], [8.5, 3.154, 0.585], [6.912, 8.206, 5.884], [10.565, 5.831, 2.238], [1.694, 2.983, 8.947], [4.071, 3.979, 10.165], [0.434, 8.846, 1.685], [0.881, 5.67, 7.663], [8.575, 0.422, 2.436], [0.242, 8.43, 6.663], [6.563, 0.431, 4.386], [2.094, 6.639, 7.594], [10.199, 0.735, 10.134], [5.121, 0.787, 2.088], [2.815, 4.453, 3.153], [7.114, 0.526, 10.462], [7.967, 3.491, 9.622], [1.151, 10.185, 4.325], [8.204, 3.058, 4.45], [1.408, 0.656, 7.076], [5.038, 5.191, 9.979], [10.373, 7.424, 9.927], [8.498, 6.168, 7.934], [9.372, 8.235, 3.969], [2.305, 6.402, 0.027], [7.459, 5.86, 3.369], [1.82, 7.281, 4.176], [3.443, 1.665, 5.08], [7.197, 8.633, 1.806], [7.531, 8.516, 9.164], [9.102, 0.29, 5.655], [4.543, 6.4, 5.072], [2.598, 3.662, 6.306], [9.923, 3.254, 6.919], [1.779, 9.261, 9.422], [3.87, 0.805, 9.403], [3.566, 2.448, 6.515], [7.924, 5.993, 0.464], [9.71, 0.311, 8.675]], "H": [[5.13, 3.887, 4.61], [4.127, 6.025, 6.006], [4.116, 3.424, 9.227], [10.16, 8.494, 10.015], [0.5, 5.604, 8.7], [5.736, 10.527, 7.705], [6.712, 1.363, 7.333], [5.464, 5.849, 4.884], [7.507, 3.068, 5.303], [3.054, 6.145, 7.786], [3.009, 9.154, 2.527], [0.809, 0.527, 3.831], [7.463, 2.573, 9.295], [8.493, 5.78, 2.995], [4.907, 1.032, 9.155], [5.065, 8.719, 3.87], [1.564, 1.264, 2.022], [7.252, 3.835, 7.184], [3.109, 4.613, 6.445], [5.099, 5.382, 8.904], [4.334, 8.921, 1.031], [4.584, 2.797, 6.717], [5.741, 6.797, 7.854], [3.714, 9.247, 7.141]], "Si": [[3.542, 9.622, 9.577], [1.677, 8.9, 3.136], [9.589, 4.733, 0.968], [1.567, 7.419, 9.236], [2.259, 3.242, 4.539], [6.789, 4.646, 10.548], [2.195, 4.446, 10.232], [9.754, 3.883, 5.089], [6.571, 9.151, 0.09], [8.344, 1.215, 4.149], [10.075, 1.326, 7.028], [6.746, 6.759, 1.94], [5.01, 8.199, 5.255], [9.099, 9.134, 2.375], [1.99, 7.806, 6.081], [0.857, 2.191, 10.414], [0.659, 7.062, 0.988], [8.492, 4.206, 7.928], [2.444, 0.136, 5.555], [4.406, 4.164, 2.304], [0.922, 10.126, 0.371], [10.198, 9.439, 5.178], [7.059, 7.434, 7.63], [1.078, 3.839, 7.414], [8.609, 6.987, 9.628], [3.384, 6.192, 3.607], [10.017, 6.602, 6.888], [10.569, 6.71, 3.878], [2.697, 1.675, 8.064], [6.059, 1.935, 0.912], [1.046, 4.285, 2.545], [7.125, 3.946, 3.223], [6.663, 10.327, 2.636], [8.106, 7.031, 4.717], [8.736, 1.198, 0.712], [5.041, 1.542, 3.925], [7.882, 10.373, 8.839], [4.182, 6.632, 0.35], [3.688, 1.329, 0.783], [7.305, 10.123, 5.85], [0.62, 9.798, 7.973]]}}, "structure_relaxed_by_dft": {"cubic_cell_side_angstrom": 10.577, "positions_angstrom": {"C": [[1.9, 1.028, 1.01], [3.442, 9.082, 6.096], [7.176, 3.383, 1.398], [0.728, 3.839, 0.708], [0.521, 3.35, 4.016], [4.423, 3.026, 0.721], [4.692, 8.556, 0.027], [6.73, 0.273, 7.443], [5.419, 3.396, 3.672], [9.597, 5.863, 5.253], [4.763, 6.134, 2.045], [8.51, 3.154, 0.621], [6.911, 8.212, 5.887], [10.559, 5.831, 2.249], [1.712, 3.012, 8.95], [4.079, 3.992, 10.165], [0.436, 8.832, 1.688], [0.873, 5.664, 7.668], [8.572, 0.411, 2.444], [0.242, 8.428, 6.662], [6.571, 0.438, 4.38], [2.094, 6.629, 7.586], [10.198, 0.727, 10.126], [5.132, 0.786, 2.083], [2.806, 4.444, 3.127], [7.114, 0.518, 10.471], [7.977, 3.487, 9.631], [1.147, 10.187, 4.328], [8.203, 3.06, 4.456], [1.412, 0.676, 7.08], [5.06, 5.199, 9.971], [10.374, 7.407, 9.921], [8.475, 6.158, 7.937], [9.371, 8.237, 3.98], [2.309, 6.404, 0.021], [7.453, 5.855, 3.39], [1.834, 7.282, 4.163], [3.438, 1.657, 5.044], [7.222, 8.618, 1.804], [7.53, 8.516, 9.167], [9.105, 0.294, 5.661], [4.551, 6.395, 5.068], [2.598, 3.652, 6.292], [9.91, 3.251, 6.923], [1.79, 9.261, 9.421], [3.873, 0.809, 9.384], [3.587, 2.444, 6.485], [7.933, 5.994, 0.479], [9.699, 0.302, 8.668]], "H": [[5.106, 3.888, 4.602], [4.15, 6.022, 6.013], [4.108, 3.443, 9.218], [10.137, 8.476, 10.015], [0.505, 5.573, 8.716], [5.717, 10.517, 7.691], [6.7, 1.367, 7.326], [5.477, 5.849, 4.871], [7.482, 3.059, 5.297], [3.059, 6.133, 7.775], [3.003, 9.173, 2.495], [0.806, 0.533, 3.834], [7.487, 2.556, 9.309], [8.496, 5.761, 3.029], [4.92, 1.043, 9.169], [5.066, 8.746, 3.87], [1.573, 1.29, 2.029], [7.228, 3.809, 7.202], [3.099, 4.602, 6.481], [5.135, 5.382, 8.893], [4.329, 8.931, 1.02], [4.613, 2.799, 6.655], [5.699, 6.828, 7.867], [3.706, 9.258, 7.16]], "Si": [[3.536, 9.646, 9.629], [1.679, 8.915, 3.137], [9.578, 4.724, 0.974], [1.559, 7.419, 9.229], [2.256, 3.242, 4.52], [6.798, 4.643, 10.548], [2.193, 4.462, 10.242], [9.747, 3.878, 5.099], [6.577, 9.156, 0.096], [8.351, 1.219, 4.158], [10.069, 1.326, 7.021], [6.764, 6.748, 1.94], [5.014, 8.201, 5.258], [9.108, 9.126, 2.373], [1.995, 7.801, 6.072], [0.859, 2.196, 10.403], [0.663, 7.055, 0.987], [8.488, 4.19, 7.922], [2.438, 0.14, 5.557], [4.405, 4.155, 2.297], [0.921, 10.121, 0.376], [10.196, 9.443, 5.176], [7.041, 7.436, 7.639], [1.062, 3.828, 7.41], [8.604, 6.982, 9.63], [3.387, 6.18, 3.606], [10.011, 6.605, 6.9], [10.57, 6.724, 3.894], [2.714, 1.692, 8.057], [6.065, 1.948, 0.907], [1.03, 4.293, 2.548], [7.118, 3.946, 3.244], [6.676, 10.322, 2.638], [8.102, 7.036, 4.727], [8.736, 1.194, 0.727], [5.047, 1.54, 3.917], [7.868, 10.382, 8.84], [4.189, 6.634, 0.344], [3.691, 1.325, 0.789], [7.305, 10.133, 5.853], [0.628, 9.808, 7.967]]}}, "run_times": ["melt and quenches on learned NEPs in LAMMPS, and an anneal on PET-MAD-S 1.6, 6 runs (114 to 116 atoms): 4,704 to 4,871 s each on 4 vCPUs (AMD EPYC).", "r²SCAN+rVV10 relaxation in VASP, 6 runs (114 to 116 atoms): 306 to 558 s each on 16 vCPUs (AMD EPYC).", "r²SCAN response to a field in VASP, with no result, 2 runs: 52 to 77 s each on 16 vCPUs (AMD EPYC, Intel Xeon).", "r²SCAN+rVV10 elastic constants in VASP, 6 runs (114 to 116 atoms): 592 to 1,131 s each on 16 vCPUs (AMD EPYC, Intel Xeon).", "HSE06 levels in VASP, 4 runs (114 to 116 atoms): 85 to 640 s each on 16 vCPUs (AMD EPYC, Intel Xeon).", "r²SCAN optical spectrum in VASP, 4 runs (114 to 116 atoms): 251 to 632 s each on 16 vCPUs (AMD EPYC, Intel Xeon).", "r²SCAN response to a field in VASP, 2 runs (114 atoms): 562 to 631 s each on 16 vCPUs (Intel Xeon).", "r²SCAN+rVV10 force constants in VASP, 2 runs (114 atoms): 346 to 650 s each on 16 vCPUs (AMD EPYC)."]}